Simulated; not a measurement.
{"formula": "LaAl", "space_group": "Cmcm", "property": "relaxed structure and ground state", "method": {"name": "RPBE", "program": "dft", "in_general": "The crystal is relaxed with density functional theory in a plane-wave PAW code, using RPBE, a GGA functional, with spin. DFT starts from a learned potential's guess (PET-MAD or PET-OMat) where that lies near the starting structure, and from the starting structure too where the guess goes far. A few collinear magnetic orders are tried wherever a moment survives, and the relaxation keeps the starting symmetry unless such an order lowers it. All this is at 0 K, for perfectly ordered crystals, without zero-point energy, spin–orbit coupling, a Hubbard U or long-range dispersion forces."}, "values": {"volume_Å3_per_atom": 27.33, "density_g_per_cm3": 5.04, "formation_energy_eV_per_atom": -0.408, "band_gap_eV": 0.0, "magnetic_order": "none"}, "structure": {"cell": {"a": 9.566, "b": 7.837, "c": 5.832}, "sites": [["La", "8g", 0.1781, 0.3379, 0.25], ["Al", "4a", 0, 0, 0], ["Al", "4c", 0, 0.6974, 0.25]], "relaxed_in": "RPBE", "starting_structure": "a calculated one from the Materials Project", "before_relaxation": {"space_group": "Cmcm", "cell": {"a": 9.471, "b": 7.795, "c": 5.742}, "sites": [["La", "8g", 0.1774, 0.3357, 0.25], ["Al", "4a", 0, 0, 0], ["Al", "4c", 0, 0.6983, 0.25]]}}, "notes_on_the_results": {"notes": ["Relaxed LaAl: space group Cmcm, 8 atoms in the primitive cell, 27.33 Å³ per atom, 5.04 g/cm³", "Neighbours: La has 8 Al at 3.27 to 3.64 Å and 5 La (1 at 3.41, 2 at 3.51 and 2 at 3.87 Å). Al1 has 4 Al (2 at 2.78 and 2 at 2.92 Å) and 8 La (4 at 3.47 and 4 at 3.64 Å) [icosahedron]. Al2 has 2 Al at 2.78 Å (63° apart) and 8 La (2 at 3.27, 2 at 3.29 and 4 at 3.39 Å).", "Formation energy: −0.408 eV per atom, from double hcp La (space group P6_3/mmc) and fcc Al (space group Fm-3m).", "Magnetism: no moments. No lower state came from starting with parallel spins.", "Band gap (RPBE): none, so it is a metal. The density of states at the Fermi level, averaged over about 0.1 eV, is 0.44 per eV per atom."]}, "run_times": {"this_calculation": ["RPBE single point, 5 runs (8 atoms): from 9 s (150 k-points, light settings) to 19 s (420 k-points) on 4 vCPUs (Intel Xeon), summing to 69 s.", "RPBE relaxation (8 atoms, 180 k-points, 6 steps): 19 s on 4 vCPUs (Intel Xeon).", "RPBE single point with band energies (8 atoms, 200 k-points, bands at 197 k-points): 10 s on 16 vCPUs (Intel Xeon).", "Together these used 8.5 vCPU-minutes."]}}